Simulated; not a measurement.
{"formula": "CsAmW2O8", "space_group": "C2/c", "property": "magnetic ground state among collinear orders", "method": {"name": "r²SCAN", "program": "dft", "known_error": "On compounds of Ce, Yb and the actinides in our tests, it told rightly whether a magnet has a net moment or is an antiferromagnet in 29 of 41, and gave moments to 30 of 43 that have no magnetic order."}, "notes": ["The moments are spins alone, and a site's is that within a sphere whose radius is about 0.4 of its atom's shortest bond.", "The values with spin–orbit coupling rest on a further run, with no atom moved and the spins started along c. All the others leave it out.", "Rough estimates, from structures that learned potentials relaxed, put some other structures of this formula higher, and DFT didn't calculate them.", "Nearly all the compounds of Am from which the hull is built are copies of like elements' compounds, so a missing competing phase is likelier than usual.", "A partly filled 5f shell has several states in r²SCAN, and a calculation can end in one that is up to 0.1 eV per atom above the lowest, with another gap and another ranking of the magnetic orders. In our tests against measurement, r²SCAN bound trivalent americium too weakly, by about 0.8 eV for each Am atom, and tetravalent by 0.4. So it can make americium divalent where it really isn't.", "The moments on americium are the spins alone, without the orbital moment. In trivalent americium, the usual kind, the orbital moment cancels the spin, so americium may really have no moment.", "r²SCAN puts the filled 5f levels of americium too high and the empty ones too low, so the real gap may be much wider than r²SCAN's, as it was by 1.5 to 2 eV in our tests of three dioxides.", "The ground state's band edges weren't searched for again with spin–orbit coupling, so its gap with that may be too wide. The ground state's two gaps alone don't show whether spin–orbit coupling has inverted the bands.", "With spin–orbit coupling a gap in r²SCAN is usually too narrow, unless the bands are inverted, so it needn't be nearer the real one than the gap without."], "caution": "Some of these results are doubtful; see the notes after them.", "structure": {"cell": {"a": 10.877, "b": 10.79, "c": 7.678, "beta": 130.34}, "sites": [["Cs", "4e", 0, 0.1964, 0.25], ["Am", "4e", 0, 0.7733, 0.25], ["W", "8f", 0.191, 0.4975, 0.7267], ["O", "8f", 0.0231, 0.3953, 0.9709], ["O", "8f", 0.1373, 0.0775, 0.7026], ["O", "8f", 0.1842, 0.4348, 0.4311], ["O", "8f", 0.2286, 0.1547, 0.1382]], "relaxed_in": "r²SCAN", "starting_structure": "a guess, made by putting other elements into another crystal's structure, with its cell estimated from like compounds, by learned potentials and a fit to DFT's volumes"}, "values": {"magnetic_order": "ferromagnetic", "kind_of_order_is_decided_in_this_method": false, "net_moment_μB_per_formula_unit": 6.0, "magnetisation_T": 0.41, "site_moments_μB": {"Am": 5.43}, "with_spin_orbit": {"sizes_of_spin_moments_μB": {"Am": 5.26}, "net_spin_moment_μB_per_formula_unit": 5.84}, "without_it_on_the_same_k_points": {"sizes_of_spin_moments_μB": {"Am": 5.43}, "net_spin_moment_μB_per_formula_unit": 6.0}, "list_of_orders": [{"order": "spins opposed in all of the Am–Am pairs at 4.19 Å and all at 6.22 Å", "energy_meV_per_magnetic_atom": -1.2}, {"order": "spins opposed in half of the Am–Am pairs at 4.19 Å and all at 6.22 Å", "energy_meV_per_magnetic_atom": -0.5}, {"order": "spins opposed in half of the Am–Am pairs at 4.19 Å and none at 6.22 Å", "energy_meV_per_magnetic_atom": -0.3}, {"order": "parallel spins", "energy_meV_per_magnetic_atom": 0}]}, "ground_state": {"method": "r²SCAN", "program": "dft", "energy_above_hull_meV_per_atom": 0}, "notes_on_the_results": {"notes": ["By their coarse meshes of k-points, the list's energies can be several meV off.", "The magnetic order is undecided, since the lowest states are too close to rank with confidence. One of them has opposed spins and no net moment, and the values are for another.", "This is the lowest state found from ten collinear starts. The list's distances and energies, per Am, are from rougher runs with fewer k-points, on the structure to which parallel spins first relaxed. With the two compared states relaxed and with the full k-points, the best other state (spins opposed in none of the pairs at 4.19 Å and 1/4 at 6.22 Å) lies 0.2 meV per Am higher. In the rougher runs, an opposed order at −1.2 meV per Am has a gap in r²SCAN that is 0.14 eV wider than parallel spins'. The list leaves out further states, from +0.2 up.", "Parallel spins gain 7.9 meV per Am by a distortion that changes the crystal's symmetry, to which an opposed order led, and the comparison allows for that. Much of that gain may come from another filling of the f orbitals, and not from the atoms' moves.", "A distortion to a lower symmetry shifts atoms by up to 0.07 Å, which is averaged out in the structure that is given. Before that averaging, half of Am has 8 O at 2.36 to 2.89 Å and half has 8 O at 2.35 to 2.85 Å."]}}